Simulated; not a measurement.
{"material": "amorphous SiO₂/largely crystalline HfO₂ with an oxide layer of 50% Gd and 50% Ta", "family": "dipole layers between amorphous silica and largely crystalline hafnia", "design": {"dopant": "Gd", "codopant": "Ta", "share": 50}, "added_cations_1e14_per_cm2": {"Gd": 3.63, "Ta": 3.63}, "method": "Learned potentials made this structure. NEP89 quenched the two films, and PET-MAD relaxed them, and then, with every mass set to 25 u, melted the middle of the stack at 5000 K, held it at 3200 K for 4.5 ps, cooled it to 1400 K in 9 ps and then to 100 K, and relaxed it. r²SCAN in VASP at 420 eV (PAW, Γ point, dipole correction) then relaxed it for up to 12 steps, towards 0.12 eV/Å. Atoms tagged 0 stayed where the potentials put them, and those tagged 2 moved as one body. A threshold shift is the vacuum step of a blank, which is the same stack with a layer of HfO₂, less this stack's. The learned potential is poor for open 4f shells, so it melted Y in place of Gd, and only the DFT relaxation tells the two apart. There Gd is trivalent, with its 4f electrons held in the core, so their levels are left out of the gap. Our DFT code has no PAW file of Eu, Gd or Yb with 4f in the core, so VASP calculated these cells. The undoped ones are our DFT code's.", "check_against_measurements": "This method missed its check: for six elements, differences between mean shifts were 0.32 V off, where 0.25 was allowed and predicting no change gives 0.44. That supports a large change's direction, and not its size. The other quantities are unchecked. Measured with Gd alone, in other stacks: about −0.35 V from a cap of unknown dose, though +0.11 V without the gate's silicon overlayer (Caraveo-Frescas et al., Applied Physics Letters, 2012).", "limits": "There is no silicon channel, gate metal or fixed charge, and the layer was put at the interface by hand. The potentials have no explicit long-range electrostatics. PET-MAD's energies favour large dipoles more than r²SCAN's do, so it probably exaggerates differences between layers. The slab's free faces can set its gap. The melt's height is fixed by an assumed volume for each oxide, which the added thickness mostly repeats.", "note": "This is one small glass. Its step scatters from glass to glass by 0.6 to 1.2 V, depending on the layer, so only the mean of many is a prediction. A state's shares are of its weight inside VASP's PAW spheres, and another division would give other shares.", "zero_of_the_shifts": "The blank only adds HfO₂ to HfO₂, which should shift nothing, yet its vacuum step lies 0.26 ± 0.05 V from that of the stack with no layer, for an unknown cause. So the zero of these shifts is unsure by about that much, and those from the blank were mostly more negative than the measured ones. This layer's mean shift is negative from the blank and positive from the stack with no layer, so the calculation doesn't show which way it moves a threshold.", "threshold_shift_of_all_cells_V": {"mean": -0.164, "standard_error": 0.07, "cells": 128, "mean_from_the_stack_with_no_layer": 0.1}, "r2SCAN": {"vacuum_step_hafnia_less_silica_eV": -0.647, "slab_gap_eV": 3.881, "highest_filled_state_shares": {"O": 0.92, "Si": 0.0, "Hf": 0.07, "Gd": 0.01, "Ta": 0.01}, "lowest_empty_state_shares": {"O": 0.16, "Si": 0.0, "Hf": 0.09, "Gd": 0.04, "Ta": 0.7}, "threshold_shift_V": -1.276, "largest_force_left_eV_per_angstrom": 0.129, "dopants": {"Gd": {"effective_coordination_number": 4.9, "oxygen_bond_angstrom": 2.266, "share_of_its_oxygens_on_Si": 0.3, "share_of_its_oxygens_on_Hf": 0.6}, "Ta": {"effective_coordination_number": 5.16, "oxygen_bond_angstrom": 1.944, "share_of_its_oxygens_on_Si": 0.23, "share_of_its_oxygens_on_Hf": 0.68}}, "Si_O_Si_bridges": 41, "oxygens_on_one_Si": 14, "O_O_bonds": 0}, "structure_from_the_learned_potentials": {"cell_angstrom": [10.5, 10.5, 30.0], "elements": "O O O O O Si O Si O O O O Si O Si O Si O Si O O O O Si O Si Si Si O Si O O O Si O Si Si O Si Si O O Si O O Si O Si O O O O O O O Si Si O O O O Si O O O O O O Si O O Si O O O O Hf O Hf Hf Hf Hf O O O O O O O Hf O O O O O O Hf O Hf Hf O O O O O O Hf O O O O Hf O Hf O O O Hf O Hf O O O O Hf O O O O O Hf Hf Hf O O Hf Hf O O Hf O Hf Hf Hf O O Gd O O O Ta O O Gd Gd O Ta Ta O O O O Gd O O Ta O O", "tags": "111010001010100110011111111010010001111111010010001100111010000001000010112111222221212221211121221211112122112121212222221122122212111112112112111111111111111111111111", "positions_angstrom": [[4.643, 1.372, 10.794], [2.241, 7.611, 10.002], [4.07, 4.792, 10.035], [7.817, 4.798, 8.263], [9.989, 0.588, 11.766], [1.522, 1.25, 6.513], [5.402, 3.393, 8.006], [4.64, 0.647, 6.644], [9.348, 9.245, 10.041], [2.52, 8.545, 5.693], [4.783, 5.399, 12.578], [1.077, 5.396, 6.993], [4.644, 0.171, 9.713], [9.558, 6.74, 8.224], [8.636, 4.002, 7.107], [9.189, 1.128, 9.234], [1.564, 7.269, 11.401], [3.071, 0.876, 6.399], [10.462, 2.067, 8.866], [7.798, 8.494, 11.975], [10.34, 7.256, 11.467], [7.917, 6.965, 10.103], [4.123, 1.363, 13.457], [6.051, 4.495, 13.197], [1.433, 1.769, 13.007], [1.875, 8.312, 14.061], [6.636, 9.571, 11.51], [1.106, 8.886, 6.41], [3.276, 3.363, 11.986], [4.436, 5.568, 6.011], [0.708, 10.421, 5.95], [0.524, 2.511, 10.393], [4.964, 9.688, 6.01], [10.241, 6.297, 6.805], [1.336, 2.779, 5.907], [9.03, 8.069, 18.312], [3.577, 4.9, 11.582], [7.496, 0.401, 11.152], [4.458, 2.259, 12.127], [8.997, 0.25, 10.547], [2.047, 8.391, 12.44], [9.444, 4.943, 10.258], [2.011, 4.146, 6.539], [0.967, 6.951, 14.313], [1.316, 8.785, 8.037], [4.153, 4.334, 8.491], [9.715, 3.022, 12.817], [5.995, 3.208, 6.482], [0.04, 7.7, 6.027], [4.352, 5.691, 7.632], [2.154, 5.762, 11.759], [10.443, 8.282, 19.118], [7.597, 3.036, 6.376], [9.241, 5.176, 6.138], [3.116, 10.106, 9.714], [0.235, 2.022, 11.975], [8.909, 7.972, 10.891], [9.753, 3.099, 7.848], [6.177, 4.118, 14.782], [5.626, 4.54, 5.617], [3.855, 8.33, 7.931], [4.02, 8.399, 6.302], [4.667, 7.1, 5.566], [5.421, 1.825, 5.878], [1.115, 1.322, 8.058], [5.635, 9.456, 10.229], [2.792, 3.655, 7.893], [5.012, 0.698, 8.228], [2.661, 8.774, 8.954], [3.067, 4.83, 5.497], [5.854, 3.034, 12.419], [8.626, 5.834, 9.193], [5.742, 3.0, 20.201], [7.467, 1.091, 19.042], [2.134, 2.012, 24.501], [5.889, 10.012, 18.295], [3.832, 9.592, 20.388], [2.064, 8.401, 20.586], [7.384, 8.409, 24.074], [2.132, 5.823, 22.979], [0.384, 8.41, 24.077], [0.384, 3.159, 24.076], [7.384, 6.936, 22.686], [9.107, 10.453, 20.74], [0.383, 9.661, 22.492], [3.216, 7.825, 14.851], [0.384, 1.688, 22.687], [5.635, 7.264, 24.5], [0.384, 4.411, 22.494], [3.924, 4.203, 20.327], [9.132, 9.703, 24.448], [3.85, 8.19, 18.9], [7.718, 7.954, 19.33], [0.572, 0.718, 18.865], [9.133, 2.012, 24.5], [8.795, 1.667, 16.679], [3.884, 8.409, 24.078], [7.383, 1.686, 22.686], [9.361, 1.874, 18.741], [5.633, 5.823, 22.978], [6.597, 5.193, 18.685], [5.983, 1.978, 17.153], [5.663, 5.563, 20.898], [1.375, 9.747, 14.577], [2.133, 7.262, 24.503], [5.611, 8.435, 20.664], [5.632, 0.574, 22.976], [9.133, 7.262, 24.502], [5.509, 0.461, 20.769], [3.625, 0.591, 18.825], [3.881, 4.409, 22.495], [2.106, 6.901, 19.267], [7.383, 9.66, 22.491], [2.125, 2.046, 18.337], [3.882, 9.659, 22.493], [2.152, 3.129, 20.19], [2.131, 9.704, 24.451], [2.133, 0.574, 22.977], [0.384, 6.937, 22.687], [9.134, 0.574, 22.975], [5.633, 2.013, 24.501], [5.633, 4.455, 24.453], [8.691, 9.416, 17.468], [9.282, 2.882, 20.517], [7.383, 3.158, 24.077], [3.884, 1.687, 22.688], [1.979, 1.872, 16.337], [3.883, 6.936, 22.69], [7.381, 4.41, 22.493], [2.13, 4.454, 24.453], [7.512, 4.313, 20.277], [9.134, 5.823, 22.978], [7.317, 0.256, 16.914], [6.201, 9.369, 15.681], [0.54, 5.631, 18.863], [2.285, 1.002, 14.645], [7.155, 9.755, 20.265], [9.133, 4.452, 24.45], [2.118, 5.58, 20.889], [0.526, 9.801, 20.385], [5.634, 9.704, 24.45], [0.369, 4.265, 20.377], [5.65, 6.912, 19.229], [3.884, 3.158, 24.078], [0.908, 4.883, 16.262], [8.551, 3.856, 18.379], [8.267, 2.876, 14.783], [7.512, 5.047, 12.813], [3.825, 5.68, 19.001], [0.397, 3.23, 18.292], [9.775, 4.928, 17.353], [2.217, 7.222, 17.203], [2.187, 0.358, 20.937], [4.284, 8.613, 16.796], [9.518, 5.113, 12.307], [4.014, 3.075, 18.399], [5.479, 0.049, 14.414], [2.158, 6.12, 15.713], [5.661, 9.643, 12.788], [9.115, 6.714, 17.426], [5.456, 6.882, 17.171], [8.952, 4.588, 15.706], [5.358, 4.639, 16.863], [9.101, 5.471, 20.841], [6.924, 1.128, 14.773], [5.364, 1.566, 18.884], [3.902, 10.487, 15.481], [3.604, 5.025, 15.616]]}, "structure_after_r2SCAN": {"cell_angstrom": [10.5, 10.5, 30.0], "elements": "O O O O O Si O Si O O O O Si O Si O Si O Si O O O O Si O Si Si Si O Si O O O Si O Si Si O Si Si O O Si O O Si O Si O O O O O O O Si Si O O O O Si O O O O O O Si O O Si O O O O Hf O Hf Hf Hf Hf O O O O O O O Hf O O O O O O Hf O Hf Hf O O O O O O Hf O O O O Hf O Hf O O O Hf O Hf O O O O Hf O O O O O Hf Hf Hf O O Hf Hf O O Hf O Hf Hf Hf O O Gd O O O Ta O O Gd Gd O Ta Ta O O O O Gd O O Ta O O", "tags": "111010001010100110011111111010010001111111010010001100111010000001000010112111222221212221211121221211112122112121212222221122122212111112112112111111111111111111111111", "positions_angstrom": [[4.649, 1.356, 10.771], [2.253, 7.574, 9.954], [4.046, 4.798, 10.022], [7.817, 4.798, 8.263], [9.934, 0.611, 11.722], [1.522, 1.25, 6.513], [5.402, 3.393, 8.006], [4.64, 0.647, 6.644], [9.271, 9.274, 9.972], [2.52, 8.545, 5.693], [4.61, 5.394, 12.574], [1.077, 5.396, 6.993], [4.643, 0.156, 9.697], [9.558, 6.74, 8.224], [8.636, 4.002, 7.107], [9.156, 1.158, 9.216], [1.472, 7.237, 11.3], [3.071, 0.876, 6.399], [10.462, 2.067, 8.866], [7.769, 8.452, 11.922], [10.273, 7.282, 11.341], [7.832, 7.015, 9.965], [3.926, 1.295, 13.351], [5.885, 4.522, 13.174], [1.271, 1.887, 13.013], [1.573, 8.29, 13.927], [6.591, 9.504, 11.45], [1.106, 8.886, 6.41], [3.168, 3.326, 11.883], [4.436, 5.568, 6.011], [0.708, 10.421, 5.95], [0.493, 2.538, 10.371], [4.964, 9.688, 6.01], [10.241, 6.297, 6.805], [1.336, 2.779, 5.907], [8.661, 7.952, 18.106], [3.456, 4.88, 11.535], [7.439, 0.369, 11.161], [4.352, 2.238, 12.086], [8.93, 0.264, 10.515], [1.902, 8.382, 12.338], [9.361, 5.021, 10.37], [2.011, 4.146, 6.539], [0.655, 6.901, 14.108], [1.316, 8.785, 8.037], [4.153, 4.334, 8.491], [9.51, 3.044, 12.697], [5.995, 3.208, 6.482], [0.04, 7.7, 6.027], [4.352, 5.691, 7.632], [2.043, 5.733, 11.683], [10.054, 8.19, 18.928], [7.597, 3.036, 6.376], [9.241, 5.176, 6.138], [3.108, 10.1, 9.72], [0.108, 2.081, 11.935], [8.846, 7.973, 10.784], [9.753, 3.099, 7.848], [5.992, 4.097, 14.745], [5.626, 4.54, 5.617], [3.855, 8.33, 7.931], [4.02, 8.399, 6.302], [4.667, 7.1, 5.566], [5.421, 1.825, 5.878], [1.115, 1.322, 8.058], [5.647, 9.428, 10.122], [2.792, 3.655, 7.893], [5.012, 0.698, 8.228], [2.661, 8.774, 8.954], [3.067, 4.83, 5.497], [5.726, 3.036, 12.428], [8.626, 5.834, 9.193], [5.426, 2.904, 19.999], [7.14, 0.95, 18.855], [1.752, 1.891, 24.308], [5.55, 9.898, 18.125], [3.451, 9.47, 20.235], [1.678, 8.293, 20.382], [7.002, 8.288, 23.881], [1.75, 5.702, 22.786], [0.001, 8.289, 23.884], [0.002, 3.038, 23.883], [7.002, 6.815, 22.493], [8.735, 10.328, 20.581], [0.001, 9.54, 22.299], [2.894, 7.78, 14.733], [0.002, 1.567, 22.493], [5.253, 7.143, 24.307], [0.002, 4.29, 22.3], [3.578, 4.085, 20.161], [8.749, 9.582, 24.254], [3.518, 8.03, 18.82], [7.359, 7.872, 19.138], [0.174, 0.606, 18.696], [8.75, 1.891, 24.307], [8.457, 1.544, 16.506], [3.502, 8.288, 23.884], [7.0, 1.566, 22.493], [8.996, 1.786, 18.516], [5.251, 5.702, 22.785], [6.32, 5.137, 18.572], [5.636, 1.863, 16.994], [5.24, 5.45, 20.728], [1.063, 9.733, 14.418], [1.751, 7.142, 24.309], [5.27, 8.344, 20.513], [5.25, 0.453, 22.783], [8.751, 7.141, 24.308], [5.141, 0.351, 20.582], [3.269, 0.418, 18.634], [3.499, 4.288, 22.302], [1.776, 6.77, 19.098], [7.001, 9.539, 22.297], [1.76, 1.894, 18.274], [3.499, 9.538, 22.3], [1.778, 3.028, 20.044], [1.749, 9.583, 24.257], [1.751, 0.453, 22.784], [0.002, 6.816, 22.494], [8.751, 0.453, 22.782], [5.251, 1.892, 24.308], [5.251, 4.334, 24.259], [8.334, 9.273, 17.217], [8.883, 2.812, 20.282], [7.001, 3.038, 23.884], [3.502, 1.566, 22.494], [1.701, 1.756, 16.273], [3.501, 6.815, 22.497], [6.999, 4.289, 22.3], [1.748, 4.333, 24.26], [7.188, 4.19, 20.112], [8.752, 5.702, 22.784], [6.973, 0.131, 16.749], [5.887, 9.226, 15.554], [0.189, 5.529, 18.686], [2.049, 0.953, 14.575], [6.802, 9.64, 20.11], [8.751, 4.331, 24.257], [1.756, 5.47, 20.701], [0.138, 9.676, 20.203], [5.252, 9.584, 24.256], [0.01, 4.172, 20.194], [5.313, 6.81, 19.11], [3.501, 3.038, 23.884], [0.68, 4.813, 16.131], [8.19, 3.743, 18.09], [7.979, 2.761, 14.592], [7.327, 5.103, 12.788], [3.482, 5.52, 18.802], [0.056, 3.125, 18.128], [9.478, 4.815, 17.146], [1.916, 7.13, 17.058], [1.804, 0.245, 20.731], [3.946, 8.55, 16.718], [9.406, 5.221, 12.514], [3.642, 2.915, 18.292], [5.195, -0.107, 14.262], [1.894, 6.054, 15.531], [5.522, 9.499, 12.646], [8.774, 6.59, 17.224], [5.13, 6.793, 17.066], [8.83, 4.504, 15.397], [5.037, 4.525, 16.783], [8.743, 5.368, 20.654], [6.61, 0.993, 14.651], [5.011, 1.432, 18.718], [3.606, 10.388, 15.334], [3.342, 4.963, 15.407]]}, "run_times": ["melt and quench of 2 cells with the learned potential PET-MAD, 64 runs (168 atoms): 2,312 to 5,656 s each on 4 vCPUs (AMD EPYC, Intel Xeon).", "r²SCAN relaxation in VASP, 128 runs (168 atoms): 1,260 to 5,704 s each on 16 vCPUs (AMD EPYC, Intel Xeon).", "HSE06 single point in VASP, 4 runs (168 atoms): 2,047 to 4,325 s each on 16 vCPUs (AMD EPYC)."]}